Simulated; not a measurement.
{"formula": "NbRhCu", "space_group": "I4mm", "property": "Bader charges", "method": {"name": "r²SCAN, with Bader's analysis of the density", "program": "our DFT code", "known_error": "In our tests on over 100 crystals, our DFT code's and VASP's mean charges of an element differed by 0.01 e in the median, and by about 0.3 e at most, in perchlorates, where our DFT code's match a calculation with all the electrons."}, "notes": ["A Bader charge is not an oxidation state: in a salt it's usually smaller, and in an alloy it also counts how the atoms share the space.", "Our own script averages the atoms' charges, and gives any maximum of the density on a bond between two like atoms of a non-metal or metalloid to those atoms.", "Electrons between the atoms, as in an electride, count as an atom's unless the density has a maximum there."], "structure": {"cell": {"a": 3.274, "c": 8.195}, "sites": [["Nb", "2a", 0, 0, 0], ["Rh", "2a", 0, 0, 0.3409], ["Cu", "2a", 0, 0, 0.6719]], "relaxed_in": "r²SCAN", "starting_structure": "a calculated one from the Alexandria database"}, "values": {"mean_charges_e": {"Nb": 1.29, "Rh": -0.95, "Cu": -0.35}, "mean_basin_volumes_Å3": {"Nb": 13.2, "Rh": 17.6, "Cu": 13.1}}, "ground_state": {"method": "r²SCAN", "program": "our DFT code", "energy_above_hull_meV_per_atom": 52, "magnetic_order": "none"}, "run_times": {"this_property": ["Our DFT code, r²SCAN single point with Bader charges (3 atoms, 4,800 k-points): 14 s on 4 vCPUs (AMD EPYC)."]}}